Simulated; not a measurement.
{"formula": "UCoGa5", "space_group": "P4/mmm", "property": "surface energy and work function", "of": {"face": "(0 0 1)", "termination": "half a plane of Co, with 2 Ga at 1.28 Å beneath it as cut"}, "method": {"name": "r²SCAN on a slab", "program": "dft", "known_error": "In our r²SCAN tests on four faces of Fe and Ni, work functions were 0.25 to 1.0 eV too low, and Fe's mean surface energy matched measurement; other magnets' are untested."}, "notes": ["The slab was started in the crystal's magnetic order, and no other was tried at the face.", "Its f electrons can settle in other orbitals than the crystal's, which isn't checked directly. In our tests that moved a metal's surface energy by about 0.1 J/m², and made an oxide's far too high.", "The surface stress is rough: in our test on one face of a metal, it went from 0.8 to 1.9 N/m with the mesh and the thickness.", "The moments are sizes, for each element's outermost atoms, however deep those lie. Each is within a sphere whose radius is about 0.4 of its atom's shortest bond, so a change in that bond at the face changes the value by that alone.", "The cut leaves half of one plane on each side, and a face that ends in a whole plane can have very different values.", "The cut breaks 22.6 Co–Ga (2.46 Å) and 11.3 Ga–Ga (2.56 Å) bonds per nm², for the two new faces together.", "The slab is bare and stoichiometric. A learned potential (PET-OMat) chose its cut and starting positions, from which r²SCAN relaxed it. A reconstruction may have been missed, and no other thickness was tried.", "The values leave out spin–orbit coupling.", "The remaining notes are on the crystal's structure and ground state.", "A partly filled 5f shell has several states in r²SCAN, and a calculation can end in one that is up to 0.1 eV per atom above the lowest, with another gap and another ranking of the magnetic orders. In our tests, r²SCAN's volumes for metals with moments on uranium ran from 4% too small to 7% too large.", "DFT can miss strong correlation in the 5f bands of uranium, so the real states at the Fermi level may be quite different.", "r²SCAN can give a metal moments that are too large, or that the real one lacks, and can choose the wrong order."], "caution": "Some of these results are doubtful; see the notes after them.", "values": {"surface_energy_J_per_m2": 1.56, "work_function_eV": 4.35, "tensile_surface_stress_averaged_over_directions_N_per_m": -0.9, "outer_atoms_move_out_from_slab_middle_A": {"Co": -0.9}, "moment_within_spheres_of_topmost_atoms_μB": {"Co": 0.26, "U": {"least": 1.71, "greatest": 2.16}}, "their_moment_within_spheres_in_the_crystal_μB": {"Co": 0.72, "U": 2.16}}, "structure": {"cell": {"a": 4.211, "c": 6.772}, "sites": [["U", "1a", 0, 0, 0], ["Co", "1b", 0, 0, 0.5], ["Ga", "1c", 0.5, 0.5, 0], ["Ga", "4i", 0, 0.5, 0.3108]], "relaxed_in": "r²SCAN", "starting_structure": "a measured one from the Crystallography Open Database", "slab": {"atoms": 28, "thickness_A": 13.5, "surface_cell": {"a": 5.95, "b": 5.95, "gamma": 90.0}}}, "ground_state": {"method": "r²SCAN", "program": "dft", "energy_above_hull_meV_per_atom": 0, "magnetic_order": "antiferromagnetic"}, "notes_on_the_results": {"notes": ["Those differ slightly, which adds to the error of any difference between the runs, and can by itself fail a check.", "Relaxing forms new U–Co bonds of 2.38 Å.", "Another cut of this face gives 1.41 J/m², as the mean of its two sides.", "The remaining notes are on the crystal's structure and ground state.", "The ground state's moments on uranium are the spins alone, without the orbital moments that spin–orbit coupling brings. The real moments on uranium, and their order, may be quite different, and in many such metals they vanish."]}, "run_times": {"this_property": ["The learned potential PET-OMat, first guess at the structure, which DFT may not use (14 atoms): 6 s on 4 vCPUs (AMD EPYC).", "The learned potential PET-OMat, screening and relaxations of candidate slabs, 3 runs (at most 96 atoms): from 39 s (1 face) to 2.7 min (13 faces) on 16 vCPUs, summing to 4.2 min.", "r²SCAN relaxation in a fixed cell (42 atoms, 28 k-points, spin-polarised, cell with vacuum, 8 steps): 4.4 min on one H100 GPU.", "r²SCAN relaxation in a fixed cell (28 atoms, 49 k-points, spin-polarised, cell with vacuum, 6 steps): 4.6 min on 16 vCPUs (AMD EPYC).", "r²SCAN single point, 2 runs (spin-polarised, cell with vacuum): 3.8 min (28 atoms, 100 k-points) and 20 min (42 atoms, 60 k-points) on 16 vCPUs (AMD EPYC).", "r²SCAN single point, 3 runs (14 atoms, spin-polarised): from 79 s (10×10×10 k-mesh) to 4.5 min (900 k-points) on 4 vCPUs (Intel Xeon), summing to 8.8 min.", "r²SCAN single point, 2 runs (spin-polarised, cell with vacuum): 43 s (28 atoms, 100 k-points) and 3.2 min (42 atoms, 56 k-points) on 16 vCPUs.", "r²SCAN relaxation in a fixed cell, 2 runs (spin-polarised, cell with vacuum): 54 s (42 atoms, 30 k-points, 4 steps) and 97 s (28 atoms, 49 k-points, 5 steps) on 16 vCPUs.", "Together these used 11 vCPU-hours and 4.4 min of an H100.", "These runs were for 4 cuts of its faces together."]}}